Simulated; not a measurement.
{"what": "the N 1s XPS line, atom by atom", "series": ["the N 1s line in this stack, by the atom's bonds and depth, with typical atoms of the commonest and the most unlike bondings"], "stack": "nitrided SiO₂ on 4H-SiC(11-20)", "model": "The clean cell has 251 atoms and is 10.7 × 10.1 Å in the plane. It repeats 15 Å of 4H-SiC and 12 Å of amorphous SiO₂, with no vacuum. In the plane the 4H-SiC has r²SCAN's lattice constant (a = 3.078 Å). The film is one small, fully bonded network of about 2.3 g/cm³, which stands in for the glass. Each face has seven Si–O and one C–Si bonds to the film, with six threefold N atoms in place of C. The cell is one of 48 networks that were annealed by switching bonds under a model of springs, with four H atoms on chosen sorts of site. The learned potential PET-MAD relaxed the lowest, and r²SCAN chose among eight for a low energy, a clean gap, a small field in the channel and a usual density. The cell was aged until 47 anneals and pushes with PET-MAD proposed nothing that r²SCAN put 0.01 eV lower. r²SCAN then relaxed its atoms and its period. A real interface has many local structures, and this is only one.", "method": "XPS binding energies by ΔSCF in VASP 6.6.1, with plane waves to 420 eV and PAW potentials, in the screened hybrid HSE06, the meta-GGA r²SCAN and the GGA PBEsol, each self-consistent. A binding energy is the total energy with one core electron taken from one atom, less the ground state's, with the atoms held. The valence electrons relax about the hole. The hole is spherical and has no spin, and the other core electrons are frozen, so there are no multiplets, spin–orbit splittings, satellites or widths. The structures were relaxed beforehand in our DFT code's HSE06. The runs have the one k-point (¼, ¼, ¼). The electron leaves the cell, and the hole's periodic images are removed by this study's own solution of Komsa and Pasquarello's model, with the layers' calculated optical permittivities. That leaves a lone hole at its nearest interface, with the thick layer on each side going on for ever, and with any layer of under 8.5 Å between them as it is. No layer has free carriers. The PAW files are C, H, N, O and Si_GW. VASP's warning from BRMIX comes once, as a charged cell's run starts from neutral atoms' densities, and is harmless there. Where mixing didn't settle, a run went on by direct minimisation, and any error from FEXCP is that first try's.", "known_errors": "Against measurements, this study's HSE06 values (r²SCAN's at metals) were off on average by 0.32 eV (28.4%) in 55 shifts of atoms at interfaces or defects (with the right sign in 50 of the 51 of 0.3 eV or more), 0.33 eV (12.1%) in 16 shifts between layers (with the right sign in 16 of the 16 of 0.3 eV or more) and 0.42 eV (42% of a typical shift of 1 eV) in 38 lines counted from another element's or from a metal's Fermi level. Our marks are 25% with nine right signs in ten for each of the first two groups, and 0.5 eV for the third. By those, the first misses. Without GeO₂'s values, whose miss led us to change Ge's PAW file, the first group was 0.29 eV (26.6%) off, and the first misses. 49 more measured values have no calculated one. A measured peak's assignment to a bonding is itself often inferred, and some were measured on another shell, as Ga's and Ge's 3d. As a test of the frozen core, HSE06's shifts between gas molecules were set against all-electron ΔSCF in PySCF: N 1s was, on average over 5 shifts, 0.07 eV (2%) off. In r²SCAN, a cell of twice the area moved six shifts in three clean stacks by up to 0.04 eV (4% of a shift of 1 eV), and a 4 × 4 mesh of k-points by up to 0.01. A shift between two layers includes this model's interface dipole. Its error can only be judged from the band offsets, which have the functional's own error too.", "conventions": "Each binding energy is calculated as a difference from the same line in a gas, and put on an absolute scale by the measured N 1s at 405.56 eV in NH₃ (as given in Huang, J. Chem. Theory Comput., 20, 7990, 2024). A shift uses no measured value. The valence edge of 4H-SiC is its bulk's, at the layer's middle in the clean stack, in each functional's own bands, and a crystal's includes spin–orbit coupling. Its distance from this cell's last filled level is our DFT code's, with r²SCAN's for PBEsol. A measurement from the Fermi level is higher by that level's height over the edge. An IAO charge is an atom's charge in our DFT code's intrinsic atomic orbitals, in HSE06, without the hole. Atoms keep their numbers in the clean stack. A depth counts from the plane that divides two layers, which an interface's own atoms can lie on either side of. Both interfaces are 4H-SiC(11-20) under nitrided SiO₂.", "atoms_with_a_hole": [{"atom": "N16", "place": "0.9 Å into the 4H-SiC from interface 2", "bonds_angstrom": {"Si9": 1.737, "Si29": 1.763, "Si15": 1.764}, "bond_angles_degrees": [112, 117, 119], "iao_charge": -1.08, "N 1s binding energy from the valence edge of 4H-SiC, eV": {"HSE06": 396.04, "r²SCAN": 396.41, "PBEsol": 396.75}}], "median minutes for one hole on 32 CPUs, with each functional starting from the last one's orbitals": {"PBEsol": 3.5, "r²SCAN": 4.6, "HSE06": 23.5}, "run_times": ["single points of the ground state in VASP, in PBEsol, then r²SCAN, then HSE06 (251 atoms): 1,236 s on 32 vCPUs (AMD EPYC).", "single points with a core hole in VASP, in PBEsol, then r²SCAN, then HSE06 (251 atoms): 1,898 s on 32 vCPUs (AMD EPYC)."]}